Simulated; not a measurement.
{"title": "Co-reactant's ligand exchange, on α-cristobalite SiO₂(101) with 4.9 single silanols per nm²: first SiHCl₃ binds at O–H and loses Cl as HCl; and in this step H₂O replaces the grafted group's H with OH, releasing H₂", "sort": "co-reactant's ligand exchange", "process": "Steps of this sort occur in a co-reactant's half-cycle of atomic layer deposition. These molecules and this surface are one of many combinations that were calculated for comparison, and need not be a working process.", "equation": "O–SiHCl₂* + H₂O → O–SiCl₂(OH)* + H₂", "notation": "A star marks what is bound to the surface. The atoms before a grafted atom count the surface's hydrogens that its ligands have taken, and it may be bonded to more.", "surface": "α-cristobalite SiO₂(101) with 4.9 single silanols per nm², carrying the product of O–H* + SiHCl₃ → O–SiHCl₂* + HCl. Its Si atom is bonded to one O of the face's own", "molecules": ["SiHCl₃, trichlorosilane (TCS)", "H₂O, water", "H₂, hydrogen"], "series": [{"series": "on α-cristobalite SiO₂(101) with 4.9 single silanols per nm²: first SiCl₃L binds at O–H and loses Cl as HCl; and in this step H₂O replaces the grafted group's L with OH, releasing HL", "what_changes": "the ligand L", "here": "H"}, {"series": "on α-cristobalite SiO₂(101) with 4.9 single silanols per nm²: first a precursor of Si binds at O–H and loses Cl as HCl; and in this step H₂O replaces the grafted group's H with OH, releasing H₂", "what_changes": "the rest of the precursor", "here": "SiHCl₃"}, {"series": "on α-cristobalite SiO₂(101) with 4.9 single silanols per nm²: first SiHCl₃ binds at O–H and loses Cl as HCl; and in this step H₂O replaces the grafted group's L with OH, releasing HL", "what_changes": "which ligand L reacts", "here": "H"}, {"series": "on α-cristobalite SiO₂(101) with 4.9 single silanols per nm²: first SiHCl₃ binds at O–H and loses Cl as HCl; and in this step HY replaces the grafted group's H with Y, releasing H₂", "what_changes": "the molecule HY", "here": "H₂O"}], "method": {"slab": "The slab was cut from the bulk crystal, with two sheets of tetrahedra. Its lowest layers are held at the bulk's places, and their cut bonds are capped with H. Its top was annealed with the learned potential PET-MAD-S 1.6, and r²SCAN+rVV10 then chose among several forms. The cell has r²SCAN+rVV10's own lattice constants. For this record DFT relaxed all but the 40 held atoms of the slab's 115 (Si₃₃H₁₆O₆₄Cl₂), in a periodic cell of 12.86 by 12.86 Å at 99° (1.63 nm²) that is 25 Å high. Any DFT that went into making the slab beforehand, as for its lattice constants, was done in our DFT code, another plane-wave PAW code.", "dft": "Plane-wave PAW DFT in VASP 6.6.1, with a cutoff of 500 eV, the Γ point alone, Gaussian smearing of 0.01 eV and a dipole correction. Each gas is one molecule in a box, at the same cutoff. The PAW datasets are VASP's Cl_h, H_GW, O_GW_new and Si, whose projectors are applied in real space on slabs. Structures were converged on r²SCAN+rVV10's own forces, to 0.03 eV/Å unless a doubt says otherwise, by our optimiser, in which a learned potential only chooses the next point. Each energy is then a single point from a fresh start, with its total moment held at a whole number. Where a closed shell on a slab had orbitals that polarise easily, or a narrow gap, a start with opposed moments was tried too, and a triplet if that won, if the gap was narrow or, in r²SCAN+rVV10, if one atom had filled and empty levels close together. A molecule with a small gap was tried at other total moments. Other methods began from r²SCAN+rVV10's moments, and on a slab kept an open shell's total. The lowest state is given, and that search can miss a lower one. The values in HSE06-D3(BJ), rev-vdW-DF2 and RPBE are such single points on r²SCAN+rVV10's structures, and not those methods' own minima or saddles. RPBE has no dispersion term, so can put a state that dispersion binds, as it does a large adsorbed molecule, far too high. Short launches in RPBE start each run, seed its spins, and print the charges of r²SCAN+rVV10's orbitals, which they then hold still. Their energies and forces, of which VASP can warn, aren't used.", "search": "Paths were searched with the potential PET-MAD (PET-MAD-S 1.6, learned from r²SCAN without spin), with D3(BJ) added. From 2 choices of reacting atoms it relaxed 192 poses with the bonds half made, tried to climb from 33 of them to saddles, and drove the bonds from 20 other starts, and found 49 paths, repeats included. The choices were of these sorts: at the grafted Si, with the molecule's hydrogen going straight to the H; at the grafted Si, with the molecule's proton passed on by an OH bonded to one Si. A second learned potential made 165 further searches for saddles and relaxed 200 poses of the adsorbed gas. The path that is given began as the second potential's proposal. 5 of the lowest paths were then tried in DFT. The record gives one that runs downhill from the gas if there is one, and otherwise the lowest, preferring those without side reactions. Each saddle has a negative curvature in DFT, and was followed down on both sides. A lower path, or another reaction altogether, may exist. Any barrier between the gas and the path's start wasn't searched for in DFT.", "clusters": "A value “on a cluster” is the slab's in HSE06-D3(BJ), plus the named method's less HSE06-D3(BJ)'s on H8Cl2O3Si2, which is cut from each structure around the reacting atoms, with H on its 4 cut bonds. A gas is its own cluster. Those runs are PySCF's, all-electron and scalar-relativistic (X2C), with density fitting and no counterpoise correction. The functionals are in x2c-TZVPPall with added diffuse functions, and the VV10 and rVV10 terms are evaluated on densities that were converged without them. CCSD(T) is on restricted Hartree–Fock orbitals in x2c-TZVPPall, with a frozen core, and without the empty natural orbitals that MP2 and HSE06 hardly fill. MP2 adds those orbitals and the step to x2c-QZVPPall with diffuse functions, without extrapolating. Whatever the cluster leaves out, such as most of a molecule's binding by dispersion, stays the hybrid's. As a test of the cut, the change from r²SCAN+rVV10 to HSE06-D3(BJ) in the barrier differs by 0.00 eV between cluster and slab, or 0% of that value. In six other cases, ωB97M-V's values on a cluster lay a mean 0.07 eV (6%) from its values on the whole slab in our DFT code, mostly binding more, and 0.19 eV (25%) for one adsorption.", "zero_point_terms": "They are harmonic, from the vibrations of 11 atoms at and around the reacting bonds, with all the others held. Each is for r²SCAN+rVV10's own states, and needn't suit a method whose value is between others. DFT's are from central differences of 0.03 Å, which soften the turning of an X–H, so that a free H₂'s or HF's reads up to about 200i cm⁻¹. "}, "known_errors": ["This sort of step missed our check against measurements. Against 4 measured apparent activation energies, of silanes with silica's OH and of water with Al–CH₃, with zero-point terms added, r²SCAN+rVV10 was off by 0.27 eV on average (31% of their mean size), and too low in 2. On the same structures the error was 0.26 eV (30%) in HSE06-D3(BJ), 0.28 eV (33%) in rev-vdW-DF2, 0.48 eV (56%) in RPBE. Of 5 differences over 0.3 eV between those cases, r²SCAN+rVV10 had the right sign in 3, and was off by 0.45 eV (55%) on average. One reference was measured in supercritical CO₂, and one is our slope through two measured rates. No barrier of a metal precursor, or on a nitride, was checked. As a rough test of energies, one molecule's ligand exchanges in r²SCAN+rVV10 released this share of a whole cycle's measured heat, which includes the film's condensation: 72% for Al₂O₃. These checks, and any counts of repeated searches, are from calculations in our DFT code, another code. On our DFT code's structures for 81 cases, VASP's barriers and energies differed from that code's by a mean 0.016 eV in r²SCAN+rVV10 (1.4% of their mean size), by 0.009 eV or less in HSE06-D3(BJ) and RPBE (under 1%), and by 0.031 eV in rev-vdW-DF2 (3%). In the 38 quickest of 64 cases that were repeated whole, r²SCAN+rVV10's values differed by a median 0.013 eV (1%). But three of those searches ended with another path or site, and had values up to fourfold, or 1.5 eV, apart.", "In 97 random steps of this kind, searched with one potential, a second search with twice the tries found a path more than 0.1 eV lower, or one with no barrier, in 16, where barriers averaged 0.9 eV. Three slower ones hadn't ended, and neither search can find a mechanism that wasn't among its routes.", "In our DFT code, a finer k-mesh moved barriers and reaction energies by under 0.01 eV on average (under 1%), and by 0.17 eV at most.", "Energies are electronic ones, extrapolated to no smearing, with no zero-point, thermal or entropy terms and no spin–orbit coupling. They hold for this slab and coverage, and the slab's size wasn't varied for this case."], "reacting_bonds": {"site_and_mechanism": "at the grafted Si, with the molecule's proton passed on by an OH bonded to one Si", "bonds_to_form": ["Si112–O116", "H117–O97", "H101–H113"], "bonds_to_break": ["O116–H117", "O97–H101", "Si112–H113"]}, "outcome": "One saddle was found on the path.", "values": [{"quantity": "barrier", "definition": "The energy of the saddle less that of the adsorbed complex. The path itself starts 0.32 eV above the latter, and no barrier between those two was calculated.", "eV": {"r²SCAN+rVV10": 1.22, "CCSD(T) on a cluster": 1.6, "HSE06-D3(BJ)": 1.37, "rev-vdW-DF2": 1.27, "RPBE": 1.64, "ωB97M-V on a cluster": 1.5}, "agreement": "The slab's 3 methods with dispersion span 0.15 eV, or 12% of r²SCAN+rVV10's value.", "zero_point_term_to_add_eV": {"r²SCAN+rVV10": -0.1}}, {"quantity": "saddle's energy from the gas", "definition": "The energy of the saddle less that of the reactants apart. It's negative where the saddle lies below the gas's level.", "eV": {"r²SCAN+rVV10": 0.51, "CCSD(T) on a cluster": 0.92, "HSE06-D3(BJ)": 0.67, "rev-vdW-DF2": 0.6, "RPBE": 1.27, "ωB97M-V on a cluster": 0.81}, "agreement": "The slab's 3 methods with dispersion agree on the sign, and span 0.16 eV, or 31% of r²SCAN+rVV10's value. RPBE, without dispersion, has the same sign as r²SCAN+rVV10.", "zero_point_term_to_add_eV": {"r²SCAN+rVV10": 0.01}}, {"quantity": "reverse barrier", "definition": "The energy of the saddle less that of the path's end.", "eV": {"r²SCAN+rVV10": 1.78, "CCSD(T) on a cluster": 2.15, "HSE06-D3(BJ)": 1.83, "rev-vdW-DF2": 1.75, "RPBE": 2.15, "ωB97M-V on a cluster": 2.04}, "agreement": "The slab's 3 methods with dispersion span 0.08 eV, or 4% of r²SCAN+rVV10's value.", "zero_point_term_to_add_eV": {"r²SCAN+rVV10": 0.09}}, {"quantity": "adsorption energy", "definition": "The energy of the adsorbed complex less that of the reactants apart. It's negative where the gas binds, before it reacts. Only places near the reacting sites were searched.", "eV": {"r²SCAN+rVV10": -0.72, "CCSD(T) on a cluster": -0.68, "HSE06-D3(BJ)": -0.71, "rev-vdW-DF2": -0.66, "RPBE": -0.37, "ωB97M-V on a cluster": -0.7}, "agreement": "The slab's 3 methods with dispersion agree on the sign, and span 0.06 eV, or 8% of r²SCAN+rVV10's value. RPBE, without dispersion, has the same sign as r²SCAN+rVV10.", "zero_point_term_to_add_eV": {"r²SCAN+rVV10": 0.11}}, {"quantity": "reaction energy", "definition": "The energy of the products apart less that of the reactants apart. It's negative where the step releases energy. The surface after was relaxed from this path's end, and may not be in its lowest form.", "eV": {"r²SCAN+rVV10": -1.21, "CCSD(T) on a cluster": -1.16, "HSE06-D3(BJ)": -1.08, "rev-vdW-DF2": -1.08, "RPBE": -0.88, "ωB97M-V on a cluster": -1.16}, "agreement": "The slab's 3 methods with dispersion agree on the sign, and span 0.13 eV, or 11% of r²SCAN+rVV10's value. RPBE, without dispersion, has the same sign as r²SCAN+rVV10.", "zero_point_term_to_add_eV": {"r²SCAN+rVV10": -0.13}}, {"quantity": "reaction energy to the lowest product found", "definition": "The same equation's energy, to the lowest product of a separate search over sites and conformers, which a learned potential proposed and DFT relaxed. No path to that product was calculated. This case's series take this value. Its route or site, before it relaxed: at the grafted Si, with the molecule's proton passed on by an OH bonded to one Si. In it O97 is bonded to H117 and Si73; Si112 is bonded to O105, O116, Cl114 and Cl115; O116 is bonded to H118 and Si112; H117 is bonded to O97.", "eV": {"r²SCAN+rVV10": -1.33, "HSE06-D3(BJ)": -1.15, "rev-vdW-DF2": -1.21, "RPBE": -0.94}, "agreement": "The slab's 3 methods with dispersion agree on the sign, and span 0.18 eV, or 14% of r²SCAN+rVV10's value. RPBE, without dispersion, has the same sign as r²SCAN+rVV10."}, {"quantity": "reaction energy before anything leaves", "definition": "The energy of the path's end less that of the reactants apart.", "eV": {"r²SCAN+rVV10": -1.27, "CCSD(T) on a cluster": -1.24, "HSE06-D3(BJ)": -1.16, "rev-vdW-DF2": -1.15, "RPBE": -0.87, "ωB97M-V on a cluster": -1.23}, "agreement": "The slab's 3 methods with dispersion agree on the sign, and span 0.12 eV, or 9% of r²SCAN+rVV10's value. RPBE, without dispersion, has the same sign as r²SCAN+rVV10.", "zero_point_term_to_add_eV": {"r²SCAN+rVV10": -0.09}}, {"quantity": "desorption energy of what leaves", "definition": "The energy of the products apart less that of the path's end. It includes the surface's relaxation afterwards, and no barrier to it was searched for.", "eV": {"r²SCAN+rVV10": 0.06, "CCSD(T) on a cluster": 0.07, "HSE06-D3(BJ)": 0.08, "rev-vdW-DF2": 0.06, "RPBE": -0.01, "ωB97M-V on a cluster": 0.07}, "agreement": "The slab's 3 methods with dispersion agree on the sign, and span 0.02 eV.", "zero_point_term_to_add_eV": {"r²SCAN+rVV10": -0.04}}], "rate_constants": {"about": "log₁₀ of rates in s⁻¹ over one saddle at one site, by harmonic transition-state theory. Each takes its method's energies, and r²SCAN+rVV10's quantum vibrations of the atoms that the zero-point terms cover, with those under 50 cm⁻¹ raised to that. The spread is that of the methods with dispersion. It isn't the whole error, since tunnelling, other paths, anharmonic motion and the other atoms' entropy are left out. None is given where a barrier is too low for the theory, or from a molecule that the method binds by under 3kT. They haven't been checked against measurements, and aren't rates of growth or etching.", "tables": [{"of": "From the gas over the saddle. It's for a free site and an ideal gas at 1 Torr, and holds while adsorbed molecules mostly desorb again. None is given where they would mostly fill the site.", "rates": [{"celsius": 100, "log10_per_second": {"r²SCAN+rVV10": -5.5, "CCSD(T) on a cluster": -11.1, "HSE06-D3(BJ)": -7.7, "rev-vdW-DF2": -6.8, "RPBE": -15.8, "ωB97M-V on a cluster": -9.6}, "spread_in_decades": 5.6}, {"celsius": 200, "log10_per_second": {"r²SCAN+rVV10": -4.3, "CCSD(T) on a cluster": -8.6, "HSE06-D3(BJ)": -6.0, "rev-vdW-DF2": -5.3, "RPBE": -12.4, "ωB97M-V on a cluster": -7.5}, "spread_in_decades": 4.3}, {"celsius": 300, "log10_per_second": {"r²SCAN+rVV10": -3.5, "CCSD(T) on a cluster": -7.1, "HSE06-D3(BJ)": -4.9, "rev-vdW-DF2": -4.3, "RPBE": -10.2, "ωB97M-V on a cluster": -6.1}, "spread_in_decades": 3.6}, {"celsius": 400, "log10_per_second": {"r²SCAN+rVV10": -2.9, "CCSD(T) on a cluster": -5.9, "HSE06-D3(BJ)": -4.1, "rev-vdW-DF2": -3.6, "RPBE": -8.6, "ωB97M-V on a cluster": -5.1}, "spread_in_decades": 3.0}]}, {"of": "From the adsorbed complex over the saddle. The molecule can desorb instead, so this doesn't rank gases by how readily they react.", "rates": [{"celsius": 100, "log10_per_second": {"r²SCAN+rVV10": -3.7, "CCSD(T) on a cluster": -8.7, "HSE06-D3(BJ)": -5.7, "rev-vdW-DF2": -4.3, "RPBE": -9.4, "ωB97M-V on a cluster": -7.5}, "spread_in_decades": 5.0}, {"celsius": 200, "log10_per_second": {"r²SCAN+rVV10": -0.6, "CCSD(T) on a cluster": -4.6, "HSE06-D3(BJ)": -2.2, "rev-vdW-DF2": -1.1, "RPBE": -5.1, "ωB97M-V on a cluster": -3.6}, "spread_in_decades": 4.0}, {"celsius": 300, "log10_per_second": {"r²SCAN+rVV10": 1.3, "CCSD(T) on a cluster": -1.9, "HSE06-D3(BJ)": 0.0, "rev-vdW-DF2": 1.0, "RPBE": -2.3, "ωB97M-V on a cluster": -1.1}, "spread_in_decades": 3.2}, {"celsius": 400, "log10_per_second": {"r²SCAN+rVV10": 2.7, "CCSD(T) on a cluster": 0.0, "HSE06-D3(BJ)": 1.6, "rev-vdW-DF2": 2.4, "RPBE": -0.4, "ωB97M-V on a cluster": 0.6}, "spread_in_decades": 2.7}]}]}, "notes": ["HSE06-D3(BJ)'s exact exchange is on VASP's coarser grid (PRECFOCK = Fast). "], "states": {"about": "All of these are r²SCAN+rVV10's, unless a key names another method. An atom's number is its place in the cell, and a bonded neighbour is any atom within about 1.3 times the sum of the covalent radii, which at a saddle can be a mere contact. Energies count from the surface before the step, with any arriving gas far away. An imaginary wavenumber is from DFT's curvature along a direction that the optimiser's model gave, so its size is roughly a lower limit. Stiff vibrations are the harmonic ones above 1300 cm⁻¹, of the atoms around the reacting bonds alone. A slab's gap and edges are those of the whole thin slab at its k-points, surface states and underside included, so they aren't the material's own. Where a molecule has no bound empty level, its LUMO is a state of its box. The dipole is the whole cell's, and is positive where its positive end is on top. Bader's charges are from VASP's smooth valence density, in basins that critic2 found, and in tests lay up to 0.23 e from those of our DFT code (about 6% of Si's, and 10% of H's). ", "in_order": [{"state": "the surface before the step", "is": "a minimum", "lengths_Å": {"H101–H113": 4.28, "O97–H101": 0.97, "Si112–H113": 1.46}, "stiff_vibrations_per_cm": [2312, 3741], "bonded_neighbours_Å": {"O97": "H101 0.97, Si73 1.62", "H101": "O97 0.97", "Si112": "H113 1.46, O105 1.60, Cl115 2.04, Cl114 2.05", "H113": "Si112 1.46"}, "bader_charges_e": {"O97": -1.48, "H101": 0.68, "Si112": 2.92, "H113": -0.61}, "gap_eV": {"r²SCAN+rVV10": 6.71, "HSE06-D3(BJ)": 7.79}, "band_edges_from_the_vacuum_eV": {"r²SCAN+rVV10": {"highest_filled": -8.08, "lowest_empty": -1.37}, "HSE06-D3(BJ)": {"highest_filled": -9.0, "lowest_empty": -1.21}}, "dipole_e_Å": 0.06}, {"state": "the arriving gas", "is": "a molecule of H₂O", "lengths_Å": {"O116–H117": 0.96}, "stiff_vibrations_per_cm": [1629, 3778, 3882], "bonded_neighbours_Å": {"O116": "H117 0.96, H118 0.96", "H117": "O116 0.96"}, "bader_charges_e": {"O116": -1.25, "H117": 0.62}, "homo_lumo_gap_eV": {"r²SCAN+rVV10": 7.19, "HSE06-D3(BJ)": 7.95}}, {"state": "the adsorbed complex", "is": "a minimum off the path, the lowest that was found with the gas whole, which may lie at another site", "energy_eV": -0.72, "lengths_Å": {"O116–H117": 0.96, "H118–O99": 1.78, "O116–H110": 1.8}, "stiff_vibrations_per_cm": [1650, 2311, 3411, 3570, 3834], "bonded_neighbours_Å": {"O99": "H103 0.97, Si75 1.64", "H110": "O107 0.97", "O116": "H117 0.96, H118 0.98", "H117": "O116 0.96", "H118": "O116 0.98"}, "bader_charges_e": {"O99": -1.52, "H110": 0.69, "O116": -1.33, "H117": 0.66, "H118": 0.7, "sum over the atoms from the gas": 0.02}, "gap_eV": {"r²SCAN+rVV10": 6.51, "HSE06-D3(BJ)": 7.52}, "dipole_e_Å": 0.31}, {"state": "the path's start", "is": "a minimum", "energy_eV": -0.4, "lengths_Å": {"Si112–O116": 2.33, "H117–O97": 2.03, "H101–H113": 3.8, "O116–H117": 0.97, "O97–H101": 0.97, "Si112–H113": 1.46}}, {"state": "the saddle", "is": "a saddle", "energy_eV": 0.51, "lengths_Å": {"Si112–O116": 1.69, "H117–O97": 1.06, "H101–H113": 1.14, "O116–H117": 1.44, "O97–H101": 1.11, "Si112–H113": 1.61}, "angles_deg": {"H117–O116–Si112": 111, "H113–Si112–O116": 88, "O116–H117–O97": 150, "H101–O97–H117": 89, "O97–H101–H113": 155, "Si112–H113–H101": 122}, "imaginary_wavenumber_per_cm": 645, "stiff_vibrations_per_cm": [1357, 1399, 1558, 2001, 2374, 3500], "bonded_neighbours_Å": {"O97": "H117 1.06, H101 1.11, Si73 1.68", "H101": "O97 1.11", "Si112": "H113 1.61, O105 1.62, O116 1.69, Cl114 2.04, Cl115 2.31", "H113": "Si112 1.61", "O116": "H118 0.98, Si112 1.69", "H117": "O97 1.06"}, "bader_charges_e": {"O97": -1.43, "H101": 0.57, "Si112": 3.04, "H113": -0.59, "O116": -1.47, "H117": 0.69}, "gap_eV": {"r²SCAN+rVV10": 5.64, "HSE06-D3(BJ)": 6.5}, "dipole_e_Å": -0.61}, {"state": "the path's end", "is": "a minimum", "energy_eV": -1.27, "lengths_Å": {"Si112–O116": 1.62, "H117–O97": 0.97, "H101–H113": 0.75, "O116–H117": 1.88, "O97–H101": 2.73, "Si112–H113": 5.19}, "stiff_vibrations_per_cm": [3497, 3561, 4342], "bonded_neighbours_Å": {"O97": "H117 0.97, Si73 1.61", "H101": "H113 0.75", "Si112": "O105 1.60, O116 1.62, Cl114 2.01, Cl115 2.05", "H113": "H101 0.75", "O116": "H118 0.98, Si112 1.62", "H117": "O97 0.97"}, "bader_charges_e": {"O97": -1.48, "H101": 0.03, "Si112": 3.09, "H113": -0.02, "O116": -1.49, "H117": 0.67}, "gap_eV": {"r²SCAN+rVV10": 6.44, "HSE06-D3(BJ)": 7.53}, "dipole_e_Å": -0.16}, {"state": "the surface after the step", "is": "a minimum", "lengths_Å": {"Si112–O116": 1.62, "H117–O97": 0.97, "O116–H117": 1.89}, "stiff_vibrations_per_cm": [3498, 3571], "bonded_neighbours_Å": {"O97": "H117 0.97, Si73 1.61", "Si112": "O105 1.60, O116 1.62, Cl114 2.01, Cl115 2.05", "O116": "H118 0.98, Si112 1.62", "H117": "O97 0.97"}, "bader_charges_e": {"O97": -1.5, "Si112": 3.09, "O116": -1.49, "H117": 0.69}, "gap_eV": {"r²SCAN+rVV10": 6.44, "HSE06-D3(BJ)": 7.52}, "band_edges_from_the_vacuum_eV": {"r²SCAN+rVV10": {"highest_filled": -8.17, "lowest_empty": -1.73}, "HSE06-D3(BJ)": {"highest_filled": -9.11, "lowest_empty": -1.58}}, "dipole_e_Å": -0.18}, {"state": "the leaving gas", "is": "a molecule of H₂", "lengths_Å": {"H101–H113": 0.74}, "stiff_vibrations_per_cm": [4381], "bonded_neighbours_Å": {"H101": "H113 0.74", "H113": "H101 0.74"}, "bader_charges_e": {"H101": 0.0, "H113": 0.0}, "homo_lumo_gap_eV": {"r²SCAN+rVV10": 10.86, "HSE06-D3(BJ)": 11.46}}]}, "structures": {"about": "Positions in Å of the reacting groups and the atoms that hold them, with the vacuum along +z. The slab is periodic in its plane, so two bonded atoms may be printed a cell apart. The minima and saddles are r²SCAN+rVV10's.", "the path's start": "Si73 4.95 7.45 12.39; O97 5.09 8.08 13.89; H101 5.99 8.19 14.22; O105 4.92 11.60 14.22; Si112 4.66 11.85 15.81; H113 5.19 10.89 16.76; Cl114 5.87 13.51 16.19; Cl115 2.80 12.68 16.25; O116 3.37 9.93 15.50; H117 3.87 9.31 14.94; H118 2.59 10.19 14.98", "the saddle": "Si73 4.88 7.42 12.36; O97 4.77 7.99 13.94; H101 5.42 8.73 14.47; O105 5.12 11.67 14.25; Si112 4.51 10.75 15.43; H113 5.62 9.62 15.16; Cl114 5.21 10.94 17.34; Cl115 2.86 12.33 15.83; O116 3.34 9.60 15.04; H117 3.91 8.51 14.29; H118 2.42 9.91 14.88", "the path's end": "Si73 4.94 7.40 12.39; O97 5.09 7.92 13.91; H101 6.63 6.72 15.81; O105 5.04 11.68 14.27; Si112 4.33 11.09 15.57; H113 7.20 6.81 16.29; Cl114 5.74 10.51 16.88; Cl115 3.16 12.56 16.39; O116 3.41 9.79 15.23; H117 4.42 8.49 14.33; H118 2.56 10.03 14.82"}, "run_times": ["search for the lowest product with the learned potential PET-MAD and D3(BJ), 2 runs (117 to 118 atoms): 372 to 518 s each on 16 vCPUs (AMD EPYC, Intel Xeon).", "first guesses at the step's saddles with the learned potential PET-MAD and D3(BJ), 2 runs (117 to 118 atoms): 559 to 794 s each on 16 vCPUs (AMD EPYC).", "relaxations with a learned potential, and not DFT, 3 runs (115 to 118 atoms): 35 to 51 s each on one shared H100.", "checks of the proposed structures with the learned potential PET-MAD and D3(BJ), 3 runs (117 to 118 atoms): 27 to 219 s each on 8 vCPUs (AMD EPYC, Intel Xeon).", "search for the step's paths with the learned potential PET-MAD and D3(BJ) (118 atoms): 7,554 s on 16 vCPUs (AMD EPYC).", "searches for saddles and their ends with a learned potential, and not DFT, 3 runs (118 atoms): 42 to 113 s each on one shared H100.", "single points of a molecule or a capped cluster in HSE06-D3(BJ), ωB97M-V, r²SCAN+rVV10, in a triple-zeta basis, in PySCF, 7 runs (2 to 15 atoms): 6 to 105 s each on 8 vCPUs (AMD EPYC, Intel Xeon).", "CCSD(T) of a molecule or a capped cluster in a triple-zeta basis, with MP2 in a quadruple-zeta one, in PySCF, 3 runs (2 to 12 atoms): 4 to 157 s each on 8 vCPUs (AMD EPYC, Intel Xeon).", "CCSD(T) of a molecule or a capped cluster in a triple-zeta basis, with MP2 in a quadruple-zeta one, in PySCF, 4 runs (13 to 15 atoms): 178 to 228 s each on 16 vCPUs (AMD EPYC, Intel Xeon)."]}